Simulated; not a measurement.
{"fragment": "Cl", "formula": "Cl", "covered_by": "Cl*, 8 in the cell, or 5.2 a nm²", "face": "TaSi₂(10-12)", "about": "Part of a network of reactions for the thermal atomic layer deposition of TaSi2 on itself. The slab was cut from the crystal at rev-vdW-DF2's lattice (a = 4.800, c = 6.586 Å), and is 7.6 Å thick, with its lowest 52% of atoms held and Si outermost. In rev-vdW-DF2 it had the lowest surface energy of 24 endings of 6 low-index faces that aren't polar, each in its smallest cell, at chemical potentials midway between those of the film's equilibria with its two neighbouring solids. In rev-vdW-DF2's tests of this slab with Cl, CO and an adatom, a finer k-mesh than the energies' moved an energy of adsorption by up to 0.009 eV (0.6%), a wider cell (where the site was the same) by 0.01 eV (0.7%), and more held layers by 0.06 eV (3.8%), where the percentages are of those energies' mean size.", "method": "Plane-wave PAW DFT in our DFT code. rev-vdW-DF2 made the structures and vibrations, from starts that learned potentials proposed, and r²SCAN+rVV10, optB88-vdW and RPBE are single points on those structures. optB88-vdW is close kin to rev-vdW-DF2, so their agreement shows little. RPBE has no dispersion, so it binds large fragments too weakly, to the slab and to each other. A star marks what is adsorbed. Energies are electronic, with no zero-point energy unless they say so. PET-MAD ran with D3 dispersion. The slab is Ta27Si60, with its lowest 45 atoms held, in a cell of 1.53 nm² by 22.5 Å, with a dipole correction. Its k-mesh is 2×2 shifted for structures and 3×3 shifted for energies, which are extrapolated from a Gaussian smearing of 0.2 eV. Each energy had a search for lower electronic states. rev-vdW-DF2's also tested for a magnet, and the other methods have spin only where it found one. In a bond or a structure the slab's atoms are marked (s) and the layer's (l), and z is from the slab's highest atom under the layer alone. Atoms count as bonded within 1.22 times the sum of their covalent radii plus 0.1 Å, and hollows of different stacking aren't told apart. Wavenumbers are with the slab held still, so by the reduced mass the stretch of a bond to one of its atoms is too low, by up to about half where that atom is much the lighter. The layer is held still too, so the stretch of a heavy atom's bond to one of its light atoms can be several times too low. The layer's copies are spectators, and whatever the equation names is added to them. Every structure has that same count, which stay whole on the slab but are arranged anew, and its energy is taken against the layer alone, as its own search arranged it, which needn't be the lowest way. What is added can squeeze the spectators into the rest of a small cell, which can cost more than on a wide face at this coverage. Only a metal atom that is added, bare or in a complex, may bond to spectators, and not if one of its ligands is their like. Any other bond to one counts as another species, and so as another step. Whether such a layer would form, or last at a process's temperature, isn't tested here.", "the_layer_alone_in_rev-vdW-DF2": {"copies_by_their_bonds": {"Cl to 1 Si and 1 Ta": 6, "Cl to 1 Si": 2}}, "known_errors": ["Against 9 binding energies of H, O and small molecules on Ru, Rh and Ir, derived from measurements, the mean absolute error was 0.33 eV (29% of the mean size) in rev-vdW-DF2, 0.49 (43%) in r²SCAN+rVV10, 0.33 (29%) in optB88-vdW and 0.29 (25%) in RPBE. In rev-vdW-DF2, all of them were too strong. RPBE's error is mostly that of NH₃ and two alkanes, which it binds too weakly or not at all. In rev-vdW-DF2, 7 differences between them of over 0.2 eV (0.61 on average) were 25% off, and 100% had the right sign. So rev-vdW-DF2 missed our pass mark (0.2 eV and 25%, with differences under 50% off and 85% right in sign). Trends between faces are barely tested. No measured case had a halogen, a precursor or a large ligand, or was on Mo or a compound.", "That check is of clean faces. Among spectators only two values were checked, water's binding among O on Ru and CO's barrier to burning among O on Rh (with 0.44 of a layer, against the measured 0.5), and the mean absolute error was 0.18 eV (20% of the mean size) in rev-vdW-DF2, 0.33 (37%) in r²SCAN+rVV10, 0.18 (21%) in optB88-vdW and 0.27 (30%) in RPBE. These are too few for a pass.", "A lower arrangement may exist. A fragment that is no step's reactant has seldom had such a start.", "Of 161 random states and tops on covered faces, a search twice as long from another seed found one lower by over 0.1 eV for 29 (18%), by 1.12 eV at most, and only a higher one for 25. It found one for 1 of the 2 that had none.", "In 14 random cases with no spin in the narrower cells, VASP's r²SCAN+rVV10 gave the saddles' heights over their two ends within 0.008 eV of this program's on average (1.0% of their mean size), and 0.04 eV at worst."], "search": "The learned potential PET-MAD relaxed 62 starts, and then 32 changes to the lowest. Another learned potential relaxed the lowest again. DFT relaxed 3 of the proposed structures.", "reaction": "Cl(g) → Cl*", "its_energy_eV": {"covered": {"rev-vdW-DF2": -3.54, "r²SCAN+rVV10": -3.58, "optB88-vdW": -3.56, "RPBE": -3.2, "range": "0.38 eV, 11% of their mean size (0.04 eV without RPBE)", "signs": "agree"}, "clean": {"rev-vdW-DF2": -3.62, "r²SCAN+rVV10": -3.72, "optB88-vdW": -3.57, "RPBE": -3.11}}, "rise_from_the_clean_face_eV": {"rev-vdW-DF2": 0.08, "r²SCAN+rVV10": 0.14, "optB88-vdW": 0.01, "RPBE": -0.09, "range": "0.23 eV, of values near zero (0.13 eV without RPBE)", "signs": "differ, but only by RPBE's"}, "in_rev-vdW-DF2": {"bonded": "Cl to 1 Si", "bonded_on_the_clean_face": "Cl to 1 Si and 1 Ta", "bonds_to_the_slab_Å": {"Cl1–Si(s)": [2.11]}, "bader_charge_e": -0.73, "work_function_eV": {"the_layer_alone": 4.99, "with_it": 5.18}, "to_the_nearest_spectators_Å": ["Cl1–Cl(l) 3.85", "Cl1–Cl(l) 4.44", "Cl1–Cl(l) 4.58"], "structure_Å": "Cl1 0.00 0.00 2.05; Si(s) -0.34 0.43 0.01; Cl(l) -3.43 1.64 1.41; Cl(l) 4.25 -0.79 1.03; Cl(l) 1.03 -4.35 1.03"}, "run_times": ["a search for a fragment's layers with the learned potential PET-MAD (108 atoms): 3,490 s on 16 vCPUs (AMD EPYC).", "anneals by molecular dynamics, and relaxations with a learned potential, and not DFT (95 atoms): 142 s on one shared H100.", "relaxations with a learned potential, and not DFT, 2 runs (95 to 96 atoms): 1 to 2 s each on one shared H100.", "rev-vdW-DF2 relaxation of a slab in our DFT code, 8 runs (95 to 96 atoms): 105 to 250 s each on 16 vCPUs (AMD EPYC, Intel Xeon).", "rev-vdW-DF2 single point on a slab in our DFT code, with a search for lower electronic states, 5 runs (95 to 96 atoms): 38 to 993 s each on 16 vCPUs (AMD EPYC, Intel Xeon).", "a search for a fragment's poses with the learned potential PET-MAD (88 atoms): 91 s on 16 vCPUs (AMD EPYC).", "a search for a fragment's poses among spectators with the learned potential PET-MAD (96 atoms): 299 s on 16 vCPUs (AMD EPYC).", "r²SCAN+rVV10 single point on a slab in our DFT code, with a search for lower electronic states, 2 runs (95 to 96 atoms): 142 to 179 s each on 16 vCPUs (AMD EPYC).", "optB88-vdW single point on a slab in our DFT code, with a search for lower electronic states, 2 runs (95 to 96 atoms): 66 to 174 s each on 16 vCPUs (AMD EPYC, Intel Xeon).", "RPBE single point on a slab in our DFT code, with a search for lower electronic states, 2 runs (95 to 96 atoms): 110 to 201 s each on 16 vCPUs (Intel Xeon).", "rev-vdW-DF2 force constants of an adsorbate by finite differences in our DFT code (96 atoms): 102 s on 16 vCPUs (AMD EPYC)."]}